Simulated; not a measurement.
{"formula": "Sc2Pt2Ga", "space_group": "C2/c", "property": "orbital make-up of the electronic states", "method": {"name": "r²SCAN, with Löwdin's projections of the states", "program": "our DFT code", "known_error": "In our tests on 61 crystals, our DFT code and VASP agreed within 0.05 eV on a centre and 1 point on a share nine times in ten, but another choice of orbitals often changes a share by 10 to 60% of itself, and typically moves a centre by 0.1 eV, or by 0.3 for an early metal's d and 0.7 for a metal's p."}, "notes": ["Our DFT code projects the states on free atoms' orbitals, made orthogonal by Löwdin's method, and our own script averages over energy, so counts and shares are approximate.", "A shell's centre is the mean energy of the middle 80% of its filled states, over all its element's atoms, and its marks are the means around their 10% and 90% points. Its count includes its share of the bonds, so a formally empty shell has one too.", "Energies are from the Fermi level, and states are counted down to −12 eV, or −17 for Sc 3d, Ga 4s and Ga 4p. A shell may have gaps between its marks, so its centre is a mean and needn't be a level. Weight in a distant band can pull a mark far out, and the centre too.", "Densities of states are of both spins, and are converged to about 5%, except beside narrow peaks and in dips. Those at the Fermi level are averaged over about 0.1 eV, so beside a steep edge they take in its tail.", "The rest of the states lies in shells that aren't named, such as most elements' outer s, or in no orbital, as between the atoms. Most metals' empty p shells aren't projected on, so their neighbours' counts and shares take in part of that weight.", "The d shell of Sc is wide enough to take in part of the neighbours' states, so its weight in the filled states and at the Fermi level can be too high.", "These states are calculated without spin–orbit coupling, which would split Pt 5d."], "values": {"filled_shells": {"Sc 3d": {"electrons_per_atom": 1.7, "centre_eV": -2.49, "lower_mark_eV": -5.5, "upper_mark_eV": -0.2}, "Pt 5d": {"electrons_per_atom": 9.0, "centre_eV": -3.95, "lower_mark_eV": -5.5, "upper_mark_eV": -2.2}, "Ga 4s": {"electrons_per_atom": 1.3, "centre_eV": -6.98, "lower_mark_eV": -9.0, "upper_mark_eV": -1.9}, "Ga 4p": {"electrons_per_atom": 2.6, "centre_eV": -3.16, "lower_mark_eV": -6.1, "upper_mark_eV": -0.4}}, "states_at_the_fermi_level_per_eV_per_atom": 0.56, "mean_states_per_eV_per_atom_in_ranges_from_the_fermi_level": {"−1.5 to 0 eV": 0.47, "−0.3 to 0 eV": 0.57, "0 to 0.3 eV": 0.61, "0 to 1.5 eV": 0.77}, "shares_at_the_fermi_level_percent": {"Sc 3d": 54, "Ga 4p": 19, "Pt 5d": 12, "Ga 4s": 1, "the rest": 14}, "states_at_the_fermi_level_per_eV_per_atom_of_its_element": {"Sc 3d": 0.75, "Pt 5d": 0.16, "Ga 4s": 0.023, "Ga 4p": 0.54}}, "structure": {"cell": {"a": 9.579, "b": 5.274, "c": 7.411, "beta": 106.41}, "sites": [["Sc", "8f", 0.1545, 0.145, 0.1506], ["Pt", "8f", 0.1297, 0.3716, 0.4966], ["Ga", "4e", 0, 0.7043, 0.25]], "relaxed_in": "r²SCAN", "starting_structure": "a calculated one from the Alexandria database"}, "ground_state": {"method": "r²SCAN", "program": "our DFT code", "energy_above_hull_meV_per_atom": 76, "magnetic_order": "none"}, "notes_on_the_results": {"notes": ["Within 1.5 eV of the Fermi level the density of states, per eV and atom and averaged over about 0.1 eV, is highest (1.01) at the upper end of that range. Within 1.5 eV of the Fermi level it is lowest (0.33) at −0.85 eV."]}, "run_times": {"this_property": ["Our DFT code, r²SCAN single point with density of states (10 atoms, 320 k-points, 1,960-point k-mesh for the density of states): 67 s on 16 vCPUs (Intel Xeon)."]}}